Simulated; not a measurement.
{"material": "amorphous SiO₂/largely crystalline HfO₂ with an oxide layer of 75% Na and 25% Mo", "family": "dipole layers between amorphous silica and largely crystalline hafnia", "design": {"dopant": "Na", "codopant": "Mo", "share": 25}, "added_cations_1e14_per_cm2": {"Mo": 1.81, "Na": 5.44}, "method": "Learned potentials made this structure. NEP89 quenched the two films, and PET-MAD relaxed them, and then, with every mass set to 25 u, melted the middle of the stack at 5000 K, held it at 3200 K for 4.5 ps, cooled it to 1400 K in 9 ps and then to 100 K, and relaxed it. r²SCAN at 500 eV (PAW, Γ point, dipole correction) then relaxed it for up to 12 steps, towards 0.12 eV/Å. Atoms tagged 0 stayed where the potentials put them, and those tagged 2 moved as one body. The undoped stacks' and crystalline oxides' values were calculated beforehand in the DFT code, with the same PAW files. A threshold shift is the vacuum step of a blank, which is the same stack with a layer of HfO₂, less this stack's.", "check_against_measurements": "This method missed its check: for six elements, differences between mean shifts were 0.32 V off, where 0.25 was allowed and predicting no change gives 0.44. That supports a large change's direction, and not its size. The other quantities are unchecked. No measured shift was compared for Mo. No measured shift was compared for Na.", "limits": "There is no silicon channel, gate metal or fixed charge, and the layer was put at the interface by hand. The potentials have no explicit long-range electrostatics. PET-MAD's energies favour large dipoles more than r²SCAN's do, so it probably exaggerates differences between layers. The slab's free faces can set its gap. The melt's height is fixed by an assumed volume for each oxide, which the added thickness mostly repeats.", "note": "This is one small glass. Its step scatters from glass to glass by 0.6 to 1.2 V, depending on the layer, so only the mean of many is a prediction. A state's shares are as the DFT code divides it among the atoms, and another division would give other shares.", "zero_of_the_shifts": "The blank only adds HfO₂ to HfO₂, which should shift nothing, yet its vacuum step lies 0.26 ± 0.05 V from that of the stack with no layer, for an unknown cause. So the zero of these shifts is unsure by about that much, and those from the blank were mostly more negative than the measured ones.", "threshold_shift_of_all_cells_V": {"mean": -1.388, "standard_error": 0.07, "cells": 127, "mean_from_the_stack_with_no_layer": -1.122}, "r2SCAN": {"vacuum_step_hafnia_less_silica_eV": 0.562, "slab_gap_eV": 2.153, "highest_filled_state_shares": {"O": 0.95, "Si": 0.0, "Hf": 0.05, "Na": 0.0, "Mo": 0.0}, "lowest_empty_state_shares": {"O": 0.36, "Si": 0.0, "Hf": 0.03, "Na": 0.01, "Mo": 0.6}, "threshold_shift_V": -1.976, "largest_force_left_eV_per_angstrom": 0.061, "dopants": {"Mo": {"effective_coordination_number": 3.99, "oxygen_bond_angstrom": 1.801, "share_of_its_oxygens_on_Si": 0.22, "share_of_its_oxygens_on_Hf": 0.56}, "Na": {"effective_coordination_number": 3.37, "oxygen_bond_angstrom": 2.382, "share_of_its_oxygens_on_Si": 0.71, "share_of_its_oxygens_on_Hf": 0.29}}, "Si_O_Si_bridges": 45, "oxygens_on_one_Si": 6, "O_O_bonds": 0}, "structure_from_the_learned_potentials": {"cell_angstrom": [10.5, 10.5, 29.0], "elements": "O O O O O Si Si O Si Si Si O Si Si O O O Si O Si Si O O Si Si Si O O O O O Si O O O O O O O O Si O O O Si O O O O O O O O Si O O O Si Si O Si Si Si O Si O Si O O O O O Hf O O O Hf O Hf O O O O O O O Hf O O O Hf Hf O O O O Hf O O O O O O Hf Hf O Hf O Hf O O Hf O O Hf Hf O O Hf O Hf O Hf O Hf O Hf O O Hf O Hf O O Hf O O O O O O O Hf Hf Na O O O Na Na O O O Mo Na Na Na Mo O O O", "tags": "10101100000011110010110100110001001100111010000101011100101101001011011021122222121211221221222121211111111222211122211221121112221212122121121111111111111111111", "positions_angstrom": [[10.159, 7.478, 11.001], [6.463, 9.793, 5.36], [8.377, 5.961, 12.274], [7.145, 3.904, 5.741], [5.763, 5.153, 12.458], [9.388, 0.769, 9.141], [5.062, 9.721, 6.199], [4.737, 3.018, 6.284], [2.286, 0.317, 6.278], [1.471, 7.931, 7.547], [6.609, 5.971, 8.634], [3.157, 4.156, 8.015], [2.109, 5.722, 11.929], [9.738, 5.939, 11.385], [1.292, 8.162, 9.13], [2.336, 7.047, 12.719], [5.326, 6.929, 8.259], [5.747, 4.28, 6.476], [4.31, 9.011, 11.651], [3.699, 2.698, 7.474], [0.506, 8.77, 10.387], [4.875, 2.934, 11.243], [3.79, 0.089, 5.642], [4.628, 3.978, 12.527], [8.681, 3.822, 6.309], [6.807, 9.943, 8.628], [9.988, 9.987, 9.932], [3.439, 0.712, 10.85], [4.597, 8.189, 6.089], [6.177, 4.528, 8.027], [0.676, 4.201, 8.653], [3.838, 2.117, 10.227], [8.748, 3.639, 7.929], [8.982, 10.395, 5.421], [0.505, 5.198, 12.114], [6.769, 5.892, 10.21], [1.889, 9.407, 6.99], [8.011, 6.479, 7.913], [9.749, 2.226, 9.847], [7.725, 0.72, 9.15], [2.158, 4.325, 9.285], [4.516, 2.015, 8.693], [7.295, 0.425, 14.526], [9.978, 0.842, 7.638], [9.97, 1.032, 6.022], [5.452, 10.163, 7.738], [8.366, 7.775, 5.598], [2.453, 2.974, 10.16], [2.732, 6.909, 7.295], [1.564, 9.426, 11.433], [0.962, 0.732, 5.414], [6.615, 10.352, 12.134], [2.98, 10.462, 13.466], [3.041, 10.03, 11.946], [9.45, 2.54, 5.662], [2.49, 1.681, 7.152], [6.372, 7.668, 12.15], [7.912, 9.303, 5.939], [5.917, 9.069, 11.458], [6.405, 9.057, 9.902], [9.066, 6.73, 6.653], [6.838, 6.172, 11.799], [4.341, 6.862, 6.95], [4.889, 5.607, 6.045], [7.985, 0.374, 13.035], [9.337, 5.275, 5.971], [9.749, 3.728, 9.169], [8.45, 1.73, 12.381], [0.046, 7.358, 6.983], [2.298, 5.609, 10.256], [9.298, 4.851, 10.231], [7.828, 9.237, 7.573], [9.542, 9.32, 22.099], [1.49, 5.828, 19.777], [6.311, 4.042, 17.979], [0.155, 0.571, 21.82], [6.874, 7.57, 23.19], [5.722, 2.32, 23.63], [4.283, 2.319, 22.11], [2.914, 9.312, 23.572], [3.96, 7.608, 17.942], [0.47, 5.821, 23.636], [6.767, 2.336, 19.802], [5.723, 5.824, 23.63], [2.416, 3.653, 15.352], [4.003, 2.34, 19.897], [6.875, 4.071, 23.196], [2.913, 5.815, 23.584], [1.466, 9.33, 19.605], [0.156, 4.069, 21.823], [9.54, 2.321, 22.102], [7.838, 7.516, 19.503], [2.877, 0.569, 21.625], [5.403, 4.069, 21.814], [2.914, 2.311, 23.588], [6.627, 9.294, 16.363], [9.541, 5.821, 22.098], [9.202, 0.677, 18.05], [0.471, 2.318, 23.639], [3.909, 0.41, 17.931], [1.486, 2.29, 19.758], [9.272, 5.789, 19.991], [3.795, 4.007, 17.782], [10.482, 2.333, 18.388], [5.261, 5.84, 18.237], [4.798, 2.22, 16.23], [5.357, 9.278, 18.24], [5.404, 7.567, 21.804], [4.286, 5.817, 22.109], [2.88, 7.557, 21.624], [8.162, 2.324, 23.568], [2.602, 7.604, 19.418], [9.051, 9.702, 13.373], [4.015, 5.738, 19.859], [1.623, 7.566, 23.209], [1.621, 4.066, 23.215], [8.13, 4.07, 21.611], [9.659, 9.307, 16.131], [10.403, 9.298, 18.163], [8.13, 0.575, 21.61], [6.871, 0.571, 23.193], [6.417, 7.455, 18.01], [7.853, 0.573, 19.516], [8.162, 9.321, 23.56], [7.815, 4.064, 19.482], [9.288, 2.353, 20.001], [2.595, 0.513, 19.44], [2.878, 4.058, 21.631], [0.472, 9.318, 23.637], [4.287, 9.317, 22.102], [6.754, 9.281, 19.721], [1.623, 0.567, 23.211], [4.023, 9.3, 19.948], [0.158, 7.571, 21.815], [2.566, 4.06, 19.479], [5.723, 9.32, 23.623], [8.162, 5.824, 23.562], [9.279, 9.317, 19.897], [8.133, 7.568, 21.608], [1.174, 0.637, 17.806], [6.393, 0.609, 18.085], [5.401, 0.571, 21.808], [5.291, 2.251, 18.323], [10.5, 5.817, 18.389], [2.601, 0.767, 15.997], [6.721, 5.776, 19.761], [7.838, 7.677, 14.642], [9.186, 7.463, 18.036], [7.11, 2.361, 10.765], [5.149, 0.982, 14.223], [1.14, 4.073, 17.978], [3.123, 4.543, 12.448], [1.143, 7.526, 17.895], [4.055, 3.824, 15.786], [0.639, 8.673, 13.601], [4.297, 7.158, 13.909], [10.365, 2.746, 12.375], [8.044, 9.235, 15.292], [4.786, 3.283, 13.955], [9.191, 4.066, 17.992], [4.711, 5.495, 15.876]]}, "structure_after_r2SCAN": {"cell_angstrom": [10.5, 10.5, 29.0], "elements": "O O O O O Si Si O Si Si Si O Si Si O O O Si O Si Si O O Si Si Si O O O O O Si O O O O O O O O Si O O O Si O O O O O O O O Si O O O Si Si O Si Si Si O Si O Si O O O O O Hf O O O Hf O Hf O O O O O O O Hf O O O Hf Hf O O O O Hf O O O O O O Hf Hf O Hf O Hf O O Hf O O Hf Hf O O Hf O Hf O Hf O Hf O Hf O O Hf O Hf O O Hf O O O O O O O Hf Hf Na O O O Na Na O O O Mo Na Na Na Mo O O O", "tags": "10101100000011110010110100110001001100111010000101011100101101001011011021122222121211221221222121211111111222211122211221121112221212122121121111111111111111111", "positions_angstrom": [[10.16, 7.432, 10.955], [6.463, 9.793, 5.36], [8.394, 5.917, 12.236], [7.145, 3.904, 5.741], [5.852, 5.003, 12.488], [9.377, 0.759, 9.142], [5.062, 9.721, 6.199], [4.737, 3.018, 6.284], [2.286, 0.317, 6.278], [1.471, 7.931, 7.547], [6.609, 5.971, 8.634], [3.157, 4.156, 8.015], [2.136, 5.698, 11.926], [9.753, 5.898, 11.365], [1.291, 8.164, 9.119], [2.331, 7.016, 12.739], [5.326, 6.929, 8.259], [5.747, 4.28, 6.476], [4.245, 8.969, 11.444], [3.699, 2.698, 7.474], [0.47, 8.744, 10.367], [4.9, 2.899, 11.177], [3.79, 0.089, 5.642], [4.662, 3.879, 12.506], [8.681, 3.822, 6.309], [6.807, 9.943, 8.628], [9.95, 9.949, 9.895], [3.382, 0.71, 10.858], [4.597, 8.189, 6.089], [6.177, 4.528, 8.027], [0.676, 4.201, 8.653], [3.824, 2.093, 10.218], [8.748, 3.639, 7.929], [8.982, 10.395, 5.421], [0.528, 5.178, 12.106], [6.765, 5.848, 10.206], [1.889, 9.407, 6.99], [8.011, 6.479, 7.913], [9.729, 2.205, 9.852], [7.711, 0.72, 9.154], [2.159, 4.314, 9.287], [4.516, 2.015, 8.693], [7.22, -0.068, 14.506], [9.978, 0.842, 7.638], [9.97, 1.032, 6.022], [5.452, 10.163, 7.738], [8.366, 7.775, 5.598], [2.449, 2.963, 10.148], [2.732, 6.909, 7.295], [1.512, 9.398, 11.411], [0.962, 0.732, 5.414], [6.539, 10.283, 12.061], [2.99, 10.299, 13.424], [3.007, 9.953, 11.889], [9.45, 2.54, 5.662], [2.49, 1.681, 7.152], [6.269, 7.584, 12.059], [7.912, 9.303, 5.939], [5.851, 8.982, 11.373], [6.428, 8.994, 9.85], [9.066, 6.73, 6.653], [6.837, 6.104, 11.812], [4.341, 6.862, 6.95], [4.889, 5.607, 6.045], [7.955, 0.021, 13.038], [9.337, 5.275, 5.971], [9.752, 3.7, 9.172], [8.575, 1.402, 12.576], [0.046, 7.358, 6.983], [2.312, 5.6, 10.252], [9.306, 4.833, 10.21], [7.828, 9.237, 7.573], [9.039, 8.58, 21.797], [0.98, 5.077, 19.487], [5.81, 3.317, 17.674], [-0.348, -0.17, 21.517], [6.371, 6.829, 22.888], [5.22, 1.58, 23.327], [3.78, 1.578, 21.807], [2.411, 8.571, 23.269], [3.485, 6.914, 17.653], [-0.033, 5.08, 23.333], [6.269, 1.606, 19.499], [5.22, 5.083, 23.327], [2.1, 3.213, 14.852], [3.498, 1.627, 19.572], [6.372, 3.33, 22.893], [2.41, 5.074, 23.281], [1.001, 8.602, 19.31], [-0.347, 3.328, 21.52], [9.037, 1.58, 21.8], [7.378, 6.802, 19.201], [2.374, -0.172, 21.322], [4.9, 3.328, 21.511], [2.411, 1.57, 23.286], [6.465, 8.623, 16.17], [9.038, 5.08, 21.796], [8.747, -0.1, 17.732], [-0.032, 1.577, 23.337], [3.467, -0.293, 17.65], [0.978, 1.563, 19.476], [8.774, 5.056, 19.673], [3.278, 3.396, 17.47], [10.007, 1.585, 18.087], [4.794, 5.148, 17.972], [4.268, 1.614, 15.935], [4.88, 8.567, 18.028], [4.901, 6.826, 21.502], [3.783, 5.076, 21.806], [2.377, 6.816, 21.321], [7.659, 1.584, 23.265], [2.122, 6.853, 19.131], [8.85, 9.188, 13.164], [3.507, 5.028, 19.569], [1.12, 6.825, 22.906], [1.118, 3.325, 22.913], [7.628, 3.33, 21.308], [9.496, 8.55, 15.811], [9.979, 8.553, 17.898], [7.627, -0.166, 21.308], [6.368, -0.17, 22.89], [5.942, 6.773, 17.722], [7.395, -0.157, 19.214], [7.659, 8.58, 23.258], [7.325, 3.333, 19.176], [8.783, 1.595, 19.68], [2.114, -0.197, 19.142], [2.375, 3.318, 21.329], [-0.031, 8.578, 23.334], [3.784, 8.576, 21.799], [6.277, 8.566, 19.468], [1.12, -0.174, 22.908], [3.542, 8.575, 19.652], [-0.344, 6.83, 21.512], [2.06, 3.335, 19.195], [5.22, 8.58, 23.32], [7.66, 5.084, 23.26], [8.796, 8.572, 19.598], [7.63, 6.828, 21.305], [0.745, -0.071, 17.502], [5.929, -0.114, 17.786], [4.898, -0.17, 21.505], [4.822, 1.512, 18.034], [10.017, 5.074, 18.086], [2.348, 0.138, 15.702], [6.241, 5.059, 19.454], [7.494, 7.109, 14.341], [8.727, 6.748, 17.723], [7.135, 2.098, 11.05], [5.108, 0.668, 14.09], [0.664, 3.323, 17.659], [3.203, 4.562, 12.43], [0.694, 6.766, 17.614], [3.658, 3.293, 15.562], [0.476, 8.34, 13.564], [4.141, 6.753, 14.246], [10.374, 2.687, 12.957], [7.827, 8.609, 15.079], [4.73, 2.997, 13.829], [8.705, 3.32, 17.694], [4.35, 4.954, 15.717]]}, "run_times": ["melt and quench of 2 cells with the learned potential PET-MAD, 64 runs (161 atoms): 1,928 to 7,036 s each on 4 vCPUs (AMD EPYC, Intel Xeon).", "r²SCAN relaxation, 127 runs (161 atoms): 103 to 718 s each on 16 vCPUs (AMD EPYC, Intel Xeon).", "HSE06 single point, 4 runs (161 atoms): 745 to 790 s each on 16 vCPUs (AMD EPYC, Intel Xeon)."]}